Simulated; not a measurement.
{"formula": "Zr2NiGe2", "space_group": "C2/m", "property": "optical response and colour of a metal", "method": {"name": "r²SCAN", "program": "dft", "known_error": "In our tests on 21 metals, its reflectance near 633 nm missed the measured one by 4 percentage points in the median, but by 19 to 28 in copper, TiN and AuAl₂, and in an earlier test by 38 in VN."}, "notes": ["The spectrum is that of independent particles, without local fields or spin–orbit coupling. The free electrons' damping isn't calculated, but taken as 0.1 eV. The transitions between bands are smeared by 0.1 eV, and their lifetimes, which would smooth peaks and dips, are left out.", "A reflectance is a flat surface's at normal incidence, and the colour is that of its mirror reflection in daylight. They and ε are means over polarisations. The film is free-standing and has that mean ε, and the sunlight is AM1.5G. The sphere is far smaller than the wavelength, and a value for a range is a mean over photon energy.", "The lowest plasmon is taken as the first energy at which ε₁ rises through zero with an ε₂ under 2, or under 5 if that zero is sharp. The strongest peak of energy loss can lie far higher. Over 8 eV ε₁ often grazes zero, so the plasmon can be many eV wide, and another zero could have counted. Its energy hasn't been tested against measurement."], "values": {"unscreened_plasma_energy_of_free_electrons_eV": 2.68, "least_unscreened_plasma_energy_over_polarisations_eV": 2.55, "polarisation_of_plasmon_and_onset": "in the direction in which the crystal conducts best", "lowest_plasmon_eV": 17.76, "interband_onset_eV": null, "reflectance_percent": {"450 nm": 45, "550 nm": 48, "633 nm": 52, "650 nm": 52}, "permittivity_at_633_nm": {"ε1": 4.4, "ε2": 22}, "interband_ε2": {"0.5 eV": 54, "0.75 eV": 35, "1 eV": 26, "1.25 eV": 23, "1.5 eV": 22, "2 eV": 21, "3 eV": 16, "5 eV": 11}, "colour_CIELAB": {"L*": 75, "a*": 2, "b*": 4, "C*": 4}, "sunlight_absorbed_by_an_opaque_piece_percent": 48, "daylight_through_a_10_nm_film_percent": 25, "width_of_hyperbolic_range_eV": 0.0, "absorption_of_a_small_sphere_in_water_um2_per_um3": {"400 to 700 nm": 13, "700 to 1350 nm": 5.0}, "mean_interband_ε2_from_800_to_2500_nm": 29}, "structure": {"cell": {"a": 9.91, "b": 3.953, "c": 9.698, "beta": 117.51}, "sites": [["Zr", "4i", 0.0017, 0, 0.1731], ["Zr", "4i", 0.1866, 0, 0.6056], ["Ni", "4i", 0.2839, 0, 0.1562], ["Ge", "4i", 0.3483, 0, 0.9376], ["Ge", "4i", 0.4734, 0, 0.6193]], "relaxed_in": "r²SCAN", "starting_structure": "a calculated one, made by putting other elements into a structure from the Materials Project or the Crystallography Open Database and relaxing it with the learned potential PET-OMat"}, "ground_state": {"method": "r²SCAN", "program": "dft", "energy_above_hull_meV_per_atom": 18, "magnetic_order": "none"}, "notes_on_the_results": {"notes": ["The free electrons' plasma energy is 2.68 eV (2.9 at 31° from a, 2.6 at 58° from c and 2.5 along b). The plasmon is given for light polarised in the direction in which the crystal conducts best. That polarisation's ε₁ first rises through zero at 0.99 eV, but with an ε₂ of 28 that is too damped to count as a plasmon. The lowest zero that is sharp, or has little loss, is the plasmon at 17.76 eV.", "For light polarised in the direction in which the crystal conducts best, the ε₂ of the transitions between bands is already over 1 at 0.3 eV, the lowest energy that is looked at, so no onset is given. A clear window, in which it stays under 1 just above the plasmon, is looked for only where the plasmon lies under 5 eV.", "At 633 nm, depending on the polarisation, the reflectance runs from 49 to 54%, a contrast of 4 points by the unrounded values.", "The absorption of a small sphere of it in water has no strong, clear peak between 0.5 and 5 eV, but rises to 42 μm² per μm³ by 5 eV. The sphere's plasmon needs ε₁ near −3.5 and a small ε₂.", "From 0.47 eV to 1.15 eV, ε₁ is negative for one polarisation and positive for another, and that is the widest of several such stretches. But to count as hyperbolic it has to be larger in size than ε₂ in both, and no such range is 0.05 eV wide. Within that stretch it comes nearest at 0.84 eV, where ε is −12 + 37i at 7° from c and 9.7 + 28i along b."]}, "run_times": {"this_property": ["r²SCAN single point with independent-particle optics (10 atoms, 450 k-points, 152 bands, k·p interpolation between the k-points): 64 s on 16 vCPUs (AMD EPYC)."]}}